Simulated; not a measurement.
{"property": "capture of carriers at a defect's level", "host": "monoclinic HfO₂", "formula": "HfO2", "space_group": "P2_1/c", "defect": "In on a site of Hf next to La on a site of Hf", "symbol": "In_Hf–La_Hf", "level": "(+2/+1)", "method": "Every value is calculated by DFT, and not measured, in our plane-wave PAW DFT code. Each is under its method's name: the screened hybrid HSE06; DD-r²SCAN, which is r²SCAN with a share of 1/ε∞ = 0.22 of unscreened exact exchange; the middle-range hybrid HISS; or plain r²SCAN, whose gap is too narrow. The cell has 144 sites, on r²SCAN's lattice, with one mean-value k-point and smooth cutoffs centred on 510 eV (HSE06 and HISS) and 540 eV (DD-r²SCAN and r²SCAN). Each charge's start came from a search of many sites, shapes and spins in r²SCAN and HSE06, on an earlier build. HSE06 relaxed those starts. To find two states that a downhill path joins, one charge's structure is then given the other charge and relaxed. Each method relaxed both states at those spins, and followed each along the line through the minima, with closed shells kept unpolarised. Lower electronic states were searched for at both minima's structures, and not at the other points. The points take a looser SCF tolerance than the default, which moved a test's energy by under 0.2 meV. Where the carrier leaves its orbital on the defect, the difference of the two curves is extended as a straight line. Levels have Kumagai and Oba's correction (Phys. Rev. B 89, 195205), and count from that method's own band edges. The ions beyond the cell are added, as a second vibration that a point charge displaces, to the relaxation energies, Huang–Rhys factors, light, barriers and cross-sections. Cross-sections follow Alkauskas, Yan and Van de Walle (Phys. Rev. B 90, 075202), on each method's anharmonic curves. All take HSE06's electron–phonon coupling with the bands within 26 meV of the edge, uncorrected for the cell's charge, and a point charge's Sommerfeld factor at HSE06's harmonic mean mass. That analysis is by our own code. There is no spin–orbit coupling, dispersion term, vibrational entropy or narrowing of the gap by vibrations.", "lab_check": {"result": "This kind missed most of the marks that were set before it was compared with measurements. Only its levels passed. The figures are HSE06's, mostly for Si, Ge and GaN, and no gate oxide or silicon nitride was checked.", "levels": "Passed in HSE06 and DD-r²SCAN, and missed in the other two. 55 of 57 were found, and missed by 0.13 eV on average (10% of the gap), and by up to 0.67. DD-r²SCAN's missed by 0.13, HISS's by 0.18 and r²SCAN's by 0.28. Differences within a host missed by 0.14 eV, which is 90% of their mean size, though those over 0.2 eV had the right sign in 93% of pairs. The only three in oxides (Ga₂O₃ and ZnO) were all about 0.4 eV too shallow (34 to 71% of their depth). HSE06's gaps of GaN and AlN are 8% too narrow, and the other hybrids' 5 to 16% too wide. Oxides' gaps may be further off.", "relaxation_energies": "Missed. 20 were too large by 0.17 eV on average (53% of the measured mean), as an offset and not a factor, and the other hybrids' were larger still. In GaN about 0.07 eV of that comes from how the measured ones are defined. Changes within a host were good to 28%, and those over 0.1 eV had the right sign in 96% of pairs. Ten phonon energies were 37% too low, largely as they leave out the ions beyond the cell.", "light": "Missed. All 16 energies were too low, by 0.45 eV on average (17%; DD-r²SCAN's missed by 12% and HISS's by 11%) and by up to 1.3 in ZnO, though changes over 0.2 eV within a host all had the right sign. Ten widths in GaN were within 11% on average, but their order was unreliable.", "cross_sections": "Missed badly. 30 of 44 got a value. The 16 that release under three times their relaxation energy were off by a median factor of 10, and by up to 10⁵. The other 14 were off by a median factor of about 6,000, and by up to 10¹⁰ or more, nearly all too low, as were all 7 at attractive centres.", "barriers": "Missed. The cross-sections' own had a value for only 11, which missed by 0.02 eV on average, or as much as their size. Of the 16 classical barriers on the curves, 8 were under 0.1 eV, and the rest were 0.12 to 2.3 eV. So a high barrier or a small cross-section here doesn't show that the real capture is slow."}, "known_error": "A random sample, of 69 levels of 25 defects, was repeated in HSE06 in a cell about twice as large, at one k-point. In gaps over 2 eV the levels moved by 0.3% of the gap on average, the relaxation energies by 1.5% of their mean and the barriers by 5% of theirs. In narrower gaps those were 1.3%, 7% and 27%, the last mostly in a few cases. Cross-sections typically moved under twofold, but at worst by over 10⁵ (in Ge). By the later, fuller set of those repeats, about one in nine distances between the minima, and one in seven Huang–Rhys factors, moved by 10% or more. Searching 26 crossings in all coordinates changed their barriers by about 20% of their mean, and lowered 5 by over 0.1 eV. In a small cell, VASP's HSE06 repeated 172 sums of the two relaxation energies to 0.3% of their mean in the wider gaps, and to 0.5% in the narrower. In one more it ended in another electronic state, and was 55% higher. A barrier that rests on an extended curve is rough. Searching 61 defects again, with three times the random moves, found a lower state at 7 of their 183 stable charges (4%).", "definitions": "Q is the mass-weighted distance along the straight line from the higher charge's minimum (x = 0) to the lower's (x = 1). A charge's relaxation energy is its energy at the other's structure above its own minimum. Its phonon energy is from the cell's curvature along Q about that minimum, and its Huang–Rhys factor counts the phonons in its relaxation. A barrier on the curves is the least classical energy at which the two states meet, with the carrier at its band's edge. Tunnelling or a crossing off the line can make a real activation energy far lower, and a repulsive centre's field adds to it. Marcus's is (released − λ)²/4λ, for the mean relaxation energy λ, where the two are within twofold. A capture is inverted if it releases more than the final charge's relaxation energy. Light's energies are vertical ones, between the level and that band's edge. They're given where they lie in the gap and both charges keep the carrier on the defect, and don't show that it glows. A width is at half height, for a Gaussian. It takes one vibration along the line for all those in the cell, and so is narrower than they would give wherever soft and stiff ones both take part. A cross-section is for direct capture by many phonons alone, into one final structure, and is the coefficient over √(3kT/m), with the density-of-states mass. It leaves out capture through excited or hydrogen-like states, other vibrations, Auger capture and light, so a real one can be far larger. The carrier is taken to be in its band, though many oxides trap holes by themselves. A host's atom between the sites, with an empty site beside it, has sometimes just swung aside by about 1 Å, with its bonds whole. A small v is a vacancy.", "notes_with_values_in_HSE06_unless_they_name_another_method": ["In this host HSE06 traps a hole with no defect, about 0.11 eV from its band's edge. So a defect binds one only by as much as its level is deeper than that.", "Some of these results are doubtful; see the notes after them."], "band_gap_eV": {"HSE06": 5.72, "DD-r²SCAN": 6.58, "HISS": 6.58, "r²SCAN": 4.59}, "level_above_valence_band_eV": {"HSE06": 0.31, "DD-r²SCAN": 0.74, "HISS": 0.75, "r²SCAN": -0.24}, "distance_between_the_minima_u½Å": {"HSE06": 2.95, "DD-r²SCAN": 3.04, "HISS": 3.21, "r²SCAN": 2.46}, "longest_move_of_an_atom_Å": {"HSE06": 0.32, "DD-r²SCAN": 0.26, "HISS": 0.22, "r²SCAN": 0.25}, "part_of_each_relaxation_energy_from_ions_beyond_the_cell_eV": 0.28, "states": [{"charge": 2, "net_spin_μB": 2, "structure_in_HSE06": "One In lies on a 7-fold site of Hf, with 7 O at 2.04 to 2.54 Å. One La lies on a 7-fold site of Hf, with 7 O at 2.21 to 3.05 Å. Those two atoms are 3.40 Å apart. Of the host's other atoms, these have drawn together: O–O from 2.79 to 1.45 Å.", "relaxation_is_a_rough_one_from_an_extended_curve_in": "HSE06, DD-r²SCAN, HISS and r²SCAN", "relaxation_energy_eV": {"HSE06": 1.15, "DD-r²SCAN": 1.15, "HISS": 1.34, "r²SCAN": 0.76}, "phonon_energy_meV": {"HSE06": 30, "DD-r²SCAN": 30, "HISS": 30, "r²SCAN": 21}, "Huang_Rhys_factor": {"HSE06": 33.0, "DD-r²SCAN": 32.0, "HISS": 39.0, "r²SCAN": 26.0}}, {"charge": 1, "net_spin_μB": 1, "structure_in_HSE06": "One In lies on a 7-fold site of Hf, with 7 O at 2.05 to 2.55 Å. One La lies on a 7-fold site of Hf, with 7 O at 2.22 to 3.06 Å. Those two atoms are 3.41 Å apart. Of the host's other atoms, these have drawn together: O–O from 2.79 to 1.45 Å.", "relaxation_energy_eV": {"HSE06": 1.46, "DD-r²SCAN": 1.42, "HISS": 1.45, "r²SCAN": 0.97}, "phonon_energy_meV": {"HSE06": 33, "DD-r²SCAN": 32, "HISS": 32, "r²SCAN": 32}, "Huang_Rhys_factor": {"HSE06": 39.0, "DD-r²SCAN": 38.0, "HISS": 40.0, "r²SCAN": 25.0}}], "electron_capture": {"reaction": "In_Hf–La_Hf(+2) + e⁻ → In_Hf–La_Hf(+1)", "centre": "attractive", "energy_released_eV": {"HSE06": 5.41, "DD-r²SCAN": 5.84, "HISS": 5.83, "r²SCAN": 4.83}, "barrier_rests_on_an_extended_curve_in": "HSE06, DD-r²SCAN, HISS and r²SCAN", "barrier_on_the_curves_eV": {"DD-r²SCAN": "over 2.5", "HISS": "over 2.5", "r²SCAN": "over 2.5"}, "Marcus's_barrier_eV": {"HSE06": "over 2.5", "DD-r²SCAN": "over 2.5", "HISS": "over 2.5", "r²SCAN": "over 2.5"}, "emitted_light_eV": {"HSE06": 3.95, "DD-r²SCAN": 4.43, "HISS": 4.37, "r²SCAN": 3.85}, "its_width_at_0_K_eV": {"HSE06": 0.62, "DD-r²SCAN": 0.58, "HISS": 0.57, "r²SCAN": 0.49}, "doubts_on_the_cross_section": "In HSE06 the capture releases over three times its relaxation energy, where one vibration gives far too little, and other routes usually take over. An attractive centre often captures much faster through its hydrogen-like states.", "direct_multiphonon_cross_section_at_300_K_cm²": {"HSE06": "under 1e-24", "DD-r²SCAN": "under 1e-24", "HISS": "under 1e-24", "r²SCAN": "under 1e-24"}, "in_HSE06": {"coupling_eV_per_u½Å": 0.01, "coupling_taken_at": "In_Hf–La_Hf(+2)", "Sommerfeld_factor_at_300_K": 21.0}}, "hole_capture": {"reaction": "In_Hf–La_Hf(+1) + h⁺ → In_Hf–La_Hf(+2)", "centre": "repulsive", "energy_released_eV": {"HSE06": 0.31, "DD-r²SCAN": 0.74, "HISS": 0.75, "r²SCAN": -0.24}, "barrier_rests_on_an_extended_curve_in": "HSE06, DD-r²SCAN, HISS and r²SCAN", "barrier_on_the_curves_eV": {"DD-r²SCAN": 0.04, "HISS": 0.07}, "Marcus's_barrier_eV": {"HSE06": 0.19, "DD-r²SCAN": 0.06, "HISS": 0.07, "r²SCAN": 0.35}, "absorbed_light_that_frees_the_carrier_eV": {"HSE06": 1.77, "DD-r²SCAN": 2.15, "HISS": 2.2, "r²SCAN": 0.73}, "direct_multiphonon_cross_section_at_300_K_cm²": {"HSE06": 2.5e-19, "DD-r²SCAN": 3e-17, "HISS": 1.1e-17, "r²SCAN": 1.1e-22}, "its_range_among_the_hybrids_in_decades": 2.1, "in_HSE06": {"coupling_eV_per_u½Å": 0.055, "coupling_taken_at": "In_Hf–La_Hf(+2)", "Sommerfeld_factor_at_300_K": 0.0014, "coefficient_at_300_K_cm³_per_s": 1.7e-12, "cross_section_cm²": {"150 K": 2e-21, "450 K": 2.5e-18}, "its_activation_energy_near_300_K_eV": 0.16}}, "agreement_between_methods": {"the_level_lies": {"in the gap's lower half": "HSE06, DD-r²SCAN and HISS", "outside the gap": "r²SCAN"}, "the_lower_barrier_on_the_curves_is": {"the hole's": "HSE06, DD-r²SCAN, HISS and r²SCAN"}, "the_electron's_capture_is": {"inverted": "HSE06, DD-r²SCAN, HISS and r²SCAN"}, "the_hole's_capture_is": {"not inverted": "HSE06, DD-r²SCAN, HISS and r²SCAN"}, "range_of_λ_among_the_hybrids_as_percent_of_its_mean": 9}, "atoms_in_HSE06": {"orbital_that_takes_the_carrier": "By Löwdin's projections at x = 0.5 and one k-point, which can make like atoms differ, it has 47% on O10 (mostly p) and 26% on O13 (mostly p), and 6% on the half of the atoms that is furthest from the defect.", "bonds_and_near_distances_that_change_most_Å_from_+2_to_+1": ["O10–O13 2.32 → 2.72", "Hf1–O10 2.306 → 2.111", "O10–La1 2.405 → 2.283", "O13–Hf2 2.222 → 2.109", "Hf3–O14 2.164 → 2.248", "Hf3–O10 2.070 → 1.988", "Hf3–O12 2.160 → 2.236"], "columns": "atom | place at x = 0, in Å from the defect's middle | move to x = 1, in Å | moments at x = 0 and 1, in μB | Bader charges likewise", "about_those_places": "The cell is periodic, and some of these atoms lie nearer to each other, or to the defect's middle, by their images in the next cell than by these places."}, "curves_in_HSE06": {"columns": "x | Q in u½Å | the cell's energy in eV above its own minimum, of In_Hf–La_Hf(+2) | of In_Hf–La_Hf(+1). Brackets mark a point that the curve leaves out, as one charge's electrons are changing their state there or before it, and a dash one that wasn't obtained.", "points": ["-1.51 | -4.46 | 2.624 | –", "-1.14 | -3.37 | 1.422 | –", "-0.78 | -2.28 | 0.619 | –", "-0.40 | -1.19 | 0.160 | (1.683)", "0.00 | 0.00 | 0.000 | 1.172", "0.25 | 0.74 | 0.055 | 0.651", "0.50 | 1.47 | 0.204 | 0.286", "0.75 | 2.21 | (0.403) | 0.071", "1.00 | 2.95 | (0.499) | 0.000", "1.35 | 3.98 | (0.633) | 0.136", "1.74 | 5.13 | (1.066) | 0.595", "2.14 | 6.32 | (1.835) | 1.396", "2.57 | 7.57 | (2.999) | 2.596"]}, "host_crystal": {"primitive_cell_Å": ["5.1136 0.0000 -0.0068", "0.0000 5.1816 0.0000", "-0.8647 0.0000 5.2237"], "supercell_matrix": [[-1, 2, -1], [1, 2, 1], [2, -1, -1]], "nearest_image_Å": 12.4, "means_over_directions_in_r²SCAN": {"optical_permittivity": 4.55, "static_permittivity": 17.6, "mean_longitudinal_optical_phonon_meV": 83}, "masses_of_one_band_and_valley_in_HSE06": {"electron": {"density_of_states": 1.6, "harmonic_mean": 1.3}, "hole": {"density_of_states": 3.1, "harmonic_mean": 2.7}}}, "notes_on_the_results": {"notes_with_values_in_HSE06_unless_they_name_another_method": ["The search for starts, in HSE06 or r²SCAN, met a state a little under its own lowest In_Hf–La_Hf(+2), at this charge or another, in which the host had rearranged further or another defect had formed. That state wasn't taken as a start.", "This In_Hf–La_Hf(+1) lies 0.08 eV above the lowest that was found at that charge, and so is metastable. The level between the two charges' lowest states is at 0.23 eV from the valence band's edge.", "The search for starts, in HSE06 or r²SCAN, met a state a little under its own lowest In_Hf–La_Hf(+1), at this charge or another, in which the host had rearranged further or another defect had formed. That state wasn't taken as a start.", "In r²SCAN the level lies outside the gap, so one of the two charges would give up its carrier to a band.", "With no defect, this host traps two holes in HSE06 as an O–O bond, and this level is little deeper than that, if at all. "]}, "run_times": ["HSE06 relaxation and search for lower electronic states in our DFT code, 4 runs (144 atoms): 38 to 61 s each on one H100.", "HSE06 in our DFT code: both charges' relaxations, the points of both curves, and the searches for lower electronic states (144 atoms): 356 s on one H100.", "HSE06 relaxation of the perfect supercell, and band edges in the primitive cell, in our DFT code (144 atoms): 19 s on one H200.", "HSE06 electron–phonon couplings with the band edges in our DFT code (144 atoms): 124 s on one H100.", "DD-r²SCAN in our DFT code: both charges' relaxations, the points of both curves, and the searches for lower electronic states (144 atoms): 443 s on one H100.", "DD-r²SCAN relaxation of the perfect supercell, and band edges in the primitive cell, in our DFT code (144 atoms): 17 s on one H200.", "HISS in our DFT code: both charges' relaxations, the points of both curves, and the searches for lower electronic states (144 atoms): 512 s on one H100.", "HISS relaxation of the perfect supercell, and band edges in the primitive cell, in our DFT code (144 atoms): 49 s on one H200.", "r²SCAN in our DFT code: both charges' relaxations, the points of both curves, and the searches for lower electronic states (144 atoms): 1,965 s on 32 vCPUs (AMD EPYC 9755).", "r²SCAN relaxation of the perfect supercell, and band edges in the primitive cell, in our DFT code (144 atoms): 20 s on 32 vCPUs (AMD EPYC)."]}